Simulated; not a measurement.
{"formula": "ScHfRh2", "space_group": "Fm-3m", "property": "relaxed structure and formation energy", "method": {"name": "r²SCAN", "program": "dft", "known_error": "On alloys and other crystals with few anions or none in our tests, it missed measured formation enthalpies by 0.05 eV per atom and volumes by 1.5% on average. Its competing phases and elements may have used any of our builds. Put on one zero, their energies agreed within 0.13 meV per atom in nine of ten, but about one magnetic run in fifty ended in another state."}, "notes": ["A learned potential took the relaxation's first steps, and DFT finished it. No distortion of lower symmetry was looked for, except any that an order of spins or orbitals brings, so the crystal may be unstable against one.", "The values with spin–orbit coupling rest on a further run, with no atom moved. All the others leave it out.", "The hull is built from a list of measured and predicted phases of these elements, in the same method. Most of those were relaxed by a learned potential and then loosely by DFT, which in a few left the potential's cell as it was.", "In our tests the cohesive energies of 22 transition metals missed by 0.4 eV per atom on average, and a compound carries its elements' errors in proportion.", "The states at the Fermi level are averaged over about 0.1 eV.", "The formation energy is relative to hcp Sc (ferromagnetic in r²SCAN, unlike the real metal; the moments lower that metal by about 40 meV per Sc atom), hcp Hf and fcc Rh.", "Our list of phases has no other structure of this formula, so none was compared.", "The relaxed crystal is itself among the listed phases, one from the Materials Project."], "caution": "Some of these results are doubtful; see the notes after them.", "structure": {"cell": {"a": 6.468}, "sites": [["Sc", "4a", 0, 0, 0], ["Hf", "4b", 0.5, 0.5, 0.5], ["Rh", "8c", 0.25, 0.25, 0.25]], "relaxed_in": "r²SCAN", "before_relaxation": {"source": "a calculated one from the Materials Project", "space_group": "Fm-3m", "cell": {"a": 6.465}, "sites": [["Sc", "4a", 0, 0, 0], ["Hf", "4b", 0.5, 0.5, 0.5], ["Rh", "8c", 0.25, 0.25, 0.25]]}}, "values": {"formation_energy_eV_per_atom": -0.988, "energy_above_hull_meV_per_atom": 22, "cohesive_energy_eV_per_atom": 6.31, "band_gap_eV": 0.0, "states_at_fermi_level_per_eV_per_atom": 0.78, "unenhanced_sommerfeld_coefficient_mJ_per_K2_per_mol_of_atoms": 1.84, "density_g_per_cm3": 10.54, "volume_Å3_per_atom": 16.91, "magnetic_order": "none", "formation_energy_with_spin_orbit_eV_per_atom": -0.991, "band_gap_with_spin_orbit_eV": 0.0, "states_at_fermi_level_with_spin_orbit_per_eV_per_atom": 0.78, "dimensions_of_bonding": 3, "is_polar": false, "nearest_neighbours_Å": {"Hf–Rh": 2.8, "Sc–Rh": 2.8}, "neighbours": {"Sc": "8 Rh at 2.80 Å and 6 Hf at 3.23 Å", "Hf": "8 Rh at 2.80 Å and 6 Sc at 3.23 Å", "Rh": "4 Sc at 2.80 Å, 4 Hf at 2.80 Å and 6 Rh at 3.23 Å"}, "lowest_mixture_of_other_formulas": [{"formula": "Sc5HfRh6", "space_group": "Cmmm", "share_of_atoms": 0.6, "formation_energy_eV_per_atom": -1.053, "structure_is_from": "Alexandria"}, {"formula": "HfRh", "space_group": "Cmcm", "share_of_atoms": 0.4, "formation_energy_eV_per_atom": -0.946, "structure_is_by_analogy": true}], "energy_above_that_mixture_meV_per_atom": 22}, "notes_on_the_results": {"notes": ["In a separate calculation of its elastic constants at 0 K, a strain lowered the structure's energy, so it came out mechanically unstable. These values are for it undistorted.", "No lower state came from starting with parallel or opposed spins."]}, "run_times": {"relaxation_and_ground_state": ["The learned potential PET-MAD, first guess at the structure, which DFT may not use (4 atoms): 18 s on 4 vCPUs (AMD EPYC).", "r²SCAN single point, 10 runs: from 6 s (4 atoms, 8×8×8 k-mesh, spin-polarised, light settings) to 17 s (8 atoms, 256 k-points, spin-polarised, light settings) on 4 vCPUs (AMD EPYC), summing to 1.7 min.", "r²SCAN relaxation, 2 runs (4 atoms, 4 steps): 7 s (8×8×8 k-mesh) and 17 s (15×15×15 k-mesh) on 4 vCPUs (AMD EPYC).", "r²SCAN single point with band energies (4 atoms, 9×9×9 k-mesh, bands at 108 k-points): 9 s on 4 vCPUs (AMD EPYC).", "r²SCAN single point with density of states (4 atoms, 2,000 k-points): 9 s on 4 vCPUs (AMD EPYC).", "r²SCAN+SOC single point with density of states (4 atoms, 2,000 k-points): 8 s on 16 vCPUs (AMD EPYC).", "Together these used 13 vCPU-minutes."]}}